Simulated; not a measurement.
{"formula": "Ca5AgZn2", "space_group": "I4/mcm", "property": "plasma frequency and Fermi velocity", "method": {"name": "r²SCAN", "program": "The DFT code and BoltzTraP2 26.3.1", "known_error": "In our tests on 28 metals, its plasma frequencies missed the measured ones by 13% in the median and were mostly too high, most of all in the magnets Fe and FeSn, at 1.7 and 2.6 times the measured."}, "notes": ["BoltzTraP2 interpolated the bands from 2041 irreducible k-points. The sums over the Fermi surface are at 300 K, without spin–orbit coupling. The plasma frequency is Drude's, unscreened. All electrons are taken to have one mean free path λ, which isn't calculated. Correlations that make electrons heavier are left out."], "values": {"plasma_frequency_eV": 3.08, "rms_fermi_velocity_1e5_m_per_s": 3.7, "resistivity_times_mean_free_path_1e-16_ohm_m2": 20.6, "lowest_plasma_frequency_eV": 2.9, "highest_plasma_frequency_eV": 3.17, "resistivity_times_mean_free_path_along_best_axis_1e-16_ohm_m2": 19.9, "resistivity_times_mean_free_path_along_worst_axis_1e-16_ohm_m2": 22.2}, "structure": {"cell": {"a": 7.804, "c": 15.403}, "sites": [["Ca", "4c", 0, 0, 0], ["Ca", "16l", 0.1715, 0.6715, 0.1463], ["Ag", "4a", 0, 0, 0.25], ["Zn", "8h", 0.3847, 0.8847, 0]], "relaxed_in": "r²SCAN", "starting_structure": "a calculated one from the Alexandria database"}, "ground_state": {"method": "r²SCAN", "program": "dft", "energy_above_hull_meV_per_atom": 0, "magnetic_order": "none"}, "notes_on_the_results": {"notes": ["The plasma frequency is 3.17 eV in the ab plane and 2.90 along c, with a root mean square of 3.08. On their own k-mesh, these sums have 0.78 states per eV and atom at the Fermi level.", "The resistivity times λ is 19.9 × 10⁻¹⁶ Ω m² in the ab plane and 22.2 along c, with a harmonic mean of 20.6."]}, "run_times": {"this_property": ["r²SCAN single point with band energies, 12 runs (16 atoms, 5×5×5 k-mesh): from 12 s (bands at 20 k-points) to 3.0 min (bands at 1,021 k-points) on 16 vCPUs, summing to 9.5 min.", "BoltzTraP2, band interpolation and Boltzmann transport, 6 runs (16 atoms, 11 bands): from 2 s (50 irreducible k-points) to 37 s (2,041 irreducible k-points) on 4 vCPUs (AMD EPYC), summing to 60 s.", "Together these used 2.6 vCPU-hours."]}}